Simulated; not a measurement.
{"formula": "MgCrP2O7", "space_group": "P-1", "property": "magnetocrystalline anisotropy and orbital moments", "method": {"name": "r²SCAN with spin–orbit coupling, in the projected form, by second variation", "program": "dft", "known_error": "Our tests hardly cover such a crystal, and so don't give its error. r²SCAN has no unique form for spins that can tilt. On 60 random magnets with small cells, in the DFT code but with older PAW data and coarser k-meshes, the spin–orbit part in its multicollinear form, which we trust less, differed from the projected form's by a median of 21%, and had the other sign for 6. In the projected form, second variation came within 10% of self-consistent runs for 56 of the 58 of those that had both."}, "notes": ["These values belong to the calculated collinear order, which may well not be the real one, and another order would have others.", "The anisotropy field is 2K/M, the magnetic hardness is √(K/μ₀M²), and the bound on the energy product is for a coercivity as large as that field.", "None of the insulators with first-row d³ or high-spin d⁵ ions that we set against measurement had a measured anisotropy over 0.3 meV per magnetic atom. Where the calculated one was larger, PBE and r²SCAN have differed by as much as a factor of two or three.", "The anisotropy is for 0 K, and includes the dipolar energy. We haven't tested the orbital moments against measurements.", "The remaining notes are on the crystal's structure and ground state.", "In our tests on oxides, the gap in r²SCAN with a U missed measured ones by 0.5 eV on average, and was about as often too wide as too narrow.", "r²SCAN+U can choose the wrong magnetic order, or give one to a crystal that really has none."], "caution": "Some of these results are doubtful; see the notes after them.", "values": {"anisotropy_constant_MJ_per_m3": 0.55, "anisotropy_energy_meV_per_magnetic_atom": 0.42, "easy_axis": "[−0.66 −0.08 1]", "hard_axis": "[1 −0.31 0.32]", "direction_is_clear_of_the_known_error": null, "anisotropy_field_T": 3.6, "magnetic_hardness_parameter": 2.16, "bound_on_the_energy_product_kJ_per_m3": 29, "spin_magnetisation_T": 0.38, "orbital_moments_μB": {"spins along [−0.66 −0.08 1]": {"Cr": -0.033}, "spins along [−0.04 1 0.04]": {"Cr": -0.011}}}, "structure": {"cell": {"a": 5.408, "b": 6.433, "c": 7.436, "alpha": 80.86, "beta": 87.14, "gamma": 71.9}, "sites": [["Mg", "2i", 0.1694, 0.3438, 0.3553], ["Cr", "2i", 0.2206, 0.8404, 0.823], ["P", "2i", 0.2765, 0.8005, 0.3805], ["P", "2i", 0.3171, 0.3139, 0.9094], ["O", "2i", 0.1046, 0.6528, 0.4301], ["O", "2i", 0.1174, 0.0436, 0.3239], ["O", "2i", 0.1464, 0.5436, 0.8257], ["O", "2i", 0.2013, 0.1346, 0.891], ["O", "2i", 0.3984, 0.3105, 0.1046], ["O", "2i", 0.411, 0.7251, 0.195], ["O", "2i", 0.4778, 0.7741, 0.5219]], "relaxed_in": "r²SCAN+U (U = 1 eV on Cr)", "starting_structure": "a calculated one from the Alexandria database"}, "ground_state": {"method": "r²SCAN+U", "program": "dft", "energy_above_hull_meV_per_atom": 11, "magnetic_order": "ferromagnetic", "kind_of_order_is_decided_in_this_method": false}, "notes_on_the_results": {"notes": ["These values may be far off, even in sign, since it is an insulator whose Cr has 4 of one spin's d orbitals, and none of the other's, over 80% full.", "Spin–orbit coupling is added to the collinear state by second variation. In r²SCAN the spin moments within atomic spheres are Cr 3.09 μB. This calculation leaves out the U, so its moments and gap differ from the ground state's. Without spin–orbit coupling, and on a rough k-mesh, the gap is about 1.9 eV.", "The easiest direction comes out as [−0.66 −0.08 1]. Spins along [−0.04 1 0.04] cost 0.42 meV per magnetic atom more, and along [1 −0.31 0.32], the hardest, 0.44. The barrier between the first two is K = 0.55 MJ/m³.", "In meV per magnetic atom, the energy along [−0.04 1 0.04] less that along [−0.66 −0.08 1] is made of +0.42 from spin–orbit coupling in second variation and +0.00 from the dipolar fields between the atoms (without a sample's shape). Half the change in each element's spin–orbit energy is Mg +0.00, Cr +0.42, P +0.00, O +0.00. That splits what two elements cause together equally between them, and would add up to the first part if second order were exact.", "Orbital moments are means over a site's atoms, projected on orthogonalised (Löwdin) atomic orbitals, in second variation, and positive where parallel to the atom's spin.", "The dipolar part is summed over the spin density of the run without spin–orbit coupling. It leaves out each atom's field on itself, taking an atom to be all the points that lie nearest to it. With touching spheres as the atoms, it would be +0.03 meV per magnetic atom, in place of +0.00.", "In its projected form, r²SCAN sees the spin density only along the direction that is being tested, so a tilt of the spins away from that direction has no exchange field.", "The finest k-mesh has 384 points, with a smearing of 0.05 eV. The directions are compared by their free energies at that smearing. The PAW data and the cutoff, of 594 eV, are the defaults of the DFT code.", "The remaining notes are on the crystal's structure and ground state.", "The magnetic order is undecided, since the lowest states are too close to rank with confidence.", "The gap depends on the order: in r²SCAN+U and on the same k-points, another state, with opposed spins and no net moment, has a gap that is 0.18 eV wider."]}, "run_times": {"this_property": ["r²SCAN single point (22 atoms, 48 k-points, spin-polarised): 29 s on 4 vCPUs (Intel Xeon).", "NumPy and SciPy, dipolar sum over the spin density: 14 s on 4 vCPUs (Intel Xeon).", "r²SCAN single point with force-theorem magnetic anisotropy, continued from the converged state (22 atoms, 48 k-points, 384-point k-mesh for the non-self-consistent bands, spin-polarised): 4.5 min on 4 vCPUs (Intel Xeon).", "Together these used 21 vCPU-minutes."]}}